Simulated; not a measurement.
{"formula": "CsEuAsS3", "space_group": "P2_1/c", "property": "electronic permittivity and Born charges", "method": {"name": "HSE06 perturbation theory, with the ions held, on the structure from r²SCAN+rVV10, in its magnetic order", "program": "dft", "known_error": "In our tests of HSE06 on 15 magnetic insulators, beside four in which it gave no value or didn't finish, the electronic permittivity was typically 6% from the measured one, and no crystal's mean error was much over 10%, except in two compounds of Eu, whose values were 20 and 51% too high."}, "notes": ["The indices and the reflectance, at normal incidence, hold well below the gap and above the vibrations, and the polarisability is by Clausius and Mossotti's relation. A single permittivity is a mean over directions, and the single index and the reflectance follow from the mean electronic permittivity. The principal indices are listed lowest first, and the birefringence is their spread.", "Tensors have x along a and y in the plane of a and b, and a Born tensor is that of the atom at its site's listed position, with a row for each direction of the field. An element's sites are numbered in the structure's order.", "The structure's stability wasn't tested in HSE06.", "The remaining notes are on the crystal's structure and ground state.", "r²SCAN can make the volume of a compound of divalent Eu 5% too small.", "r²SCAN puts europium's filled 4f states too high, so the real gap may be much wider than r²SCAN's.", "r²SCAN+rVV10 can choose the wrong magnetic order, or give one to a crystal that really has none."], "caution": "Some of these results are doubtful; see the notes after them.", "values": {"electronic_permittivity": 4.6, "refractive_index": 2.15, "principal_refractive_indices": [2.084, 2.164, 2.187], "birefringence": 0.103, "reflectance_below_the_gap": 0.133, "electronic_polarisability_Å3_per_formula_unit": 21.7, "electronic_permittivity_tensor": [[4.37, 0, -0.11], [0, 4.68, 0], [-0.11, 0, 4.75]], "born_charges_e": [{"site": "Cs", "mean": 1.51, "tensor": [[1.87, -0.04, 0.08], [-0.03, 1.33, -0.01], [0.05, -0.14, 1.32]]}, {"site": "Eu", "mean": 2.25, "tensor": [[1.57, -0.02, -0.26], [-0.17, 2.76, 0.21], [-0.21, 0.24, 2.42]]}, {"site": "As", "mean": 1.43, "tensor": [[1.46, 0.32, -0.14], [0.16, 1.23, 0.77], [-0.05, 0.77, 1.61]]}, {"site": "S1", "mean": -1.76, "tensor": [[-1.62, 0.52, -0.09], [0.27, -2.18, 0.31], [-0.19, 0.67, -1.48]]}, {"site": "S2", "mean": -1.7, "tensor": [[-1.39, 0.04, 0.34], [0.1, -1.45, -0.43], [0.29, -0.01, -2.25]]}, {"site": "S3", "mean": -1.73, "tensor": [[-1.89, 0.16, 0.06], [-0.08, -1.69, -0.04], [0.1, 0.1, -1.62]]}]}, "structure": {"cell": {"a": 9.391, "b": 8.35, "c": 8.78, "beta": 104.39}, "sites": [["Cs", "4e", 0.0907, 0.0735, 0.2234], ["Eu", "4e", 0.4388, 0.7199, 0.464], ["As", "4e", 0.2868, 0.0481, 0.6508], ["S", "4e", 0.1819, 0.6893, 0.0771], ["S", "4e", 0.2657, 0.0805, 0.898], ["S", "4e", 0.4697, 0.0219, 0.2845]], "relaxed_in": "r²SCAN+rVV10", "starting_structure": "a measured one from the Crystallography Open Database"}, "ground_state": {"method": "r²SCAN+rVV10", "program": "dft", "energy_above_hull_meV_per_atom": 12, "magnetic_order": "ferromagnetic", "kind_of_order_is_decided_in_this_method": false}, "notes_on_the_results": {"notes": ["Where the gap without exact exchange is narrow or closed, as it is here, HSE06's electronic permittivity can be far off.", "The remaining notes are on the crystal's structure and ground state.", "The magnetic order is undecided, since the lowest states are too close to rank with confidence."]}, "run_times": {"this_property": ["HSE06 single point (24 atoms, 18 k-points, spin-polarised): 2.3 min on 16 vCPUs (Intel Xeon).", "HSE06 DFPT permittivity and Born charges with their ground state (24 atoms, 18 k-points, further k-points of its own for the field's response, spin-polarised): 30 min on 32 vCPUs (Intel Xeon).", "Together these used 17 vCPU-hours."]}}